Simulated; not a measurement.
{"formula": "TlCu3Co4O12", "space_group": "Im-3", "property": "effective masses", "method": {"name": "r²SCAN+U without spin–orbit coupling or phonons, as the bare bands' conductivity masses, averaged over each edge's carriers at 300 K", "program": "The DFT code and BoltzTraP2 26.3.1", "known_error": "We have no test on the edges of a gap that may lie between d levels, whose masses depend strongly on the functional and the U."}, "notes": ["The distance to the next band is the least at one k-point, among the states within 0.1 eV of the edge.", "Spin–orbit coupling on its heavy atoms can change the masses markedly.", "The remaining notes are on the crystal's structure and ground state.", "r²SCAN binds monovalent Cu in oxides too weakly against divalent Cu and the metal, by about 0.1 eV for each Cu atom in our test against measurement. So it makes Cu₂O unstable against CuO and Cu, though the real one is stable.", "In a compound of low-spin Fe, Co or Ni without moments, the gap in r²SCAN+U can be too wide as well as too narrow."], "caution": "Some of these results are doubtful; see the notes after them.", "structure": {"cell": {"a": 7.102}, "sites": [["Tl", "2a", 0, 0, 0], ["Cu", "6b", 0, 0.5, 0.5], ["Co", "8c", 0.25, 0.25, 0.25], ["O", "24g", 0, 0.1744, 0.3078]], "relaxed_in": "r²SCAN+U (U = 2.3 eV on Co)", "starting_structure": "a calculated one from the Alexandria database"}, "values": {"electron_mass_mₑ": 2.8, "electron_density_of_states_mass_mₑ": 7.5, "effective_density_of_conduction_states_at_300_K_per_cm3": 5.2e+20, "conduction_bottom_at": "Γ", "distance_to_the_next_conduction_band_eV": 0.0, "hole_mass_mₑ": 2.3, "hole_density_of_states_mass_mₑ": 4.9, "effective_density_of_valence_states_at_300_K_per_cm3": 2.7e+20, "valence_top_at": "Γ", "distance_to_the_next_valence_band_eV": 0.0}, "ground_state": {"method": "r²SCAN+U", "program": "dft", "energy_above_hull_meV_per_atom": 51, "magnetic_order": "none"}, "notes_on_the_results": {"notes": ["Three bands meet at the conduction bottom, to within 5 meV.", "Three bands meet at the valence top, to within 5 meV.", "The gap of these bands, 0.73 eV, is well under HSE06's with spin–orbit coupling, 1.92, but HSE06 can overstate the gaps of such compounds, so either may be the nearer.", "The remaining notes are on the crystal's structure and ground state.", "One compound that might be among its lowest competing phases, Cu₅Co₁₉O₃₂ (structure by analogy, space group R3m, with 56 atoms in its primitive cell), went uncalculated, so the energy above the hull may be too low."]}, "run_times": {"this_property": ["r²SCAN+U single point with band energies, 6 runs (20 atoms, 6×6×6 k-mesh): from 9 s (bands at 27 k-points) to 50 s (bands at 320 k-points) on 16 vCPUs, summing to 2.2 min.", "BoltzTraP2, band interpolation and Boltzmann transport (20 atoms, 8 bands, 581 irreducible k-points): 26 s on 4 vCPUs (AMD EPYC).", "Together these used 37 vCPU-minutes."]}}